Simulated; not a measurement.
{"formula": "ScTeS", "space_group": "Cmcm", "property": "band gap", "method": {"name": "HSE06, without phonons or spin–orbit coupling, but for the values that name the coupling", "program": "dft", "known_error": "In our tests HSE06 closed several narrow gaps, of up to 0.3 eV, and an optical one of 0.75 eV. A zero can also be false where the real crystal has a lower symmetry."}, "notes": ["The calculation keeps the crystal's symmetry, so it could miss a gap that needs orbitals or charges to order, or atoms to pair."], "values": {"band_gap_eV": 0.0, "band_gap_with_spin_orbit_eV": 0.0}, "structure": {"cell": {"a": 3.973, "b": 14.435, "c": 5.215}, "sites": [["Sc", "4c", 0, 0.1925, 0.25], ["Te", "4c", 0, 0.5398, 0.25], ["S", "4c", 0, 0.8059, 0.25]], "relaxed_in": "r²SCAN+rVV10", "starting_structure": "a calculated one from the Alexandria database"}, "ground_state": {"method": "r²SCAN+rVV10", "program": "dft", "energy_above_hull_meV_per_atom": 92, "band_gap_eV": 0.0, "band_gap_with_spin_orbit_eV": 0.0, "magnetic_order": "none"}, "notes_on_the_results": {"notes": ["When HSE06 is made self-consistent with spin–orbit coupling, there is still no gap."]}, "run_times": {"this_property": ["HSE06 single point with band energies (6 atoms, 135 k-points, bands at 11 k-points): 1.9 min on 16 vCPUs (AMD EPYC).", "r²SCAN+SOC single point with band energies (6 atoms, 200 k-points, with a search for the band edges over many further k-points): 13 s on 16 vCPUs (AMD EPYC).", "HSE06+SOC single point with band energies (6 atoms, 135 k-points, bands at 4 k-points): 7.6 min on 16 vCPUs (AMD EPYC).", "r²SCAN single point, 2 runs (6 atoms): 8 s (72 k-points) and 20 s (640 k-points) on 4 vCPUs (AMD EPYC).", "r²SCAN single point with band energies (6 atoms, 320 k-points, bands at 284 k-points): 10 s on 16 vCPUs (AMD EPYC).", "Together these used 2.7 vCPU-hours."]}}